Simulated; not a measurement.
{"formula": "Ba4MnRuO8", "space_group": "Cmmm", "property": "electronic permittivity and Born charges", "method": {"name": "HSE06 perturbation theory, with the ions held, on the structure from r²SCAN+U (U = 1.7 eV on Mn), in its magnetic order", "program": "dft", "known_error": "In our tests of HSE06 on 15 magnetic insulators, beside four in which it gave no value or didn't finish, the electronic permittivity was typically 6% from the measured one, and no crystal's mean error was much over 10%, except in two compounds of Eu, whose values were 20 and 51% too high, but no tested crystal had a moment on a 4d or 5d metal."}, "notes": ["The indices and the reflectance, at normal incidence, hold well below the gap and above the vibrations, and the polarisability is by Clausius and Mossotti's relation. A single permittivity is a mean over directions, and the single index and the reflectance follow from the mean electronic permittivity. The principal indices are listed lowest first, and the birefringence is their spread.", "Tensors have x along a and y in the plane of a and b, and a Born tensor is that of the atom at its site's listed position, with a row for each direction of the field. An element's sites are numbered in the structure's order.", "The structure's stability wasn't tested in HSE06.", "The remaining notes are on the crystal's structure and ground state.", "r²SCAN+U can choose the wrong magnetic order, or give one to a crystal that really has none."], "caution": "Some of these results are doubtful; see the notes after them.", "structure": {"cell": {"a": 5.75, "b": 13.087, "c": 5.748}, "sites": [["Ba", "4i", 0, 0.3557, 0], ["Ba", "4j", 0, 0.1425, 0.5], ["Mn", "2a", 0, 0, 0], ["Ru", "2c", 0.5, 0, 0.5], ["O", "4i", 0, 0.1476, 0], ["O", "4j", 0, 0.3477, 0.5], ["O", "8o", 0.2593, 0, 0.2587]], "relaxed_in": "r²SCAN+U (U = 1.7 eV on Mn)", "starting_structure": "a guess, made by putting other elements into another crystal's structure, and relaxing or resizing it with learned potentials"}, "values": {"electronic_permittivity": 4.85, "refractive_index": 2.2, "principal_refractive_indices": [2.183, 2.21, 2.211], "birefringence": 0.029, "reflectance_below_the_gap": 0.141, "electronic_polarisability_Å3_per_formula_unit": 29.0, "electronic_permittivity_tensor": [[4.89, 0, 0], [0, 4.76, 0], [0, 0, 4.88]], "born_charges_e": [{"site": "Ba1", "mean": 2.73, "tensor": [[2.34, 0, 0], [0, 2.88, 0], [0, 0, 2.97]]}, {"site": "Ba2", "mean": 2.77, "tensor": [[2.99, 0, 0], [0, 2.97, 0], [0, 0, 2.34]]}, {"site": "Mn", "mean": 4.09, "tensor": [[4.35, 0, 0], [0, 3.57, 0], [0, 0, 4.36]]}, {"site": "Ru", "mean": 5.99, "tensor": [[6.48, 0, 0], [0, 5.04, 0], [0, 0, 6.45]]}, {"site": "O1", "mean": -2.63, "tensor": [[-2.2, 0, 0], [0, -3.5, 0], [0, 0, -2.18]]}, {"site": "O2", "mean": -2.54, "tensor": [[-1.82, 0, 0], [0, -3.98, 0], [0, 0, -1.83]]}, {"site": "O3", "mean": -2.68, "tensor": [[-3.36, 0, -1.33], [0, -1.34, 0], [-1.33, 0, -3.35]]}]}, "ground_state": {"method": "r²SCAN+U", "program": "dft", "energy_above_hull_meV_per_atom": 0, "magnetic_order": "antiferromagnetic", "kind_of_order_is_decided_in_this_method": false}, "notes_on_the_results": {"notes": ["Where the gap without exact exchange is narrow or closed, as it is here, HSE06's electronic permittivity can be far off.", "The remaining notes are on the crystal's structure and ground state.", "The magnetic order is undecided, since the lowest states are too close to rank with confidence.", "The crystal has moments on Ru, which has no U, and in our tests on such compounds the gap in r²SCAN+U was typically a third of HSE06's.", "The ground state leaves out spin–orbit coupling, which is strong on Ru, and can change or remove the moments, and with them the order and any gap."]}, "run_times": {"this_property": ["HSE06 single point (28 atoms, 18 k-points, spin-polarised): 6.5 min on 16 vCPUs (AMD EPYC).", "HSE06 DFPT permittivity and Born charges with their ground state (28 atoms, 18 k-points, further k-points of its own for the field's response, spin-polarised): 6.8 min on 32 vCPUs (AMD EPYC).", "Together these used 5.3 vCPU-hours."]}}